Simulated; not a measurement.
{"formula": "Ge2OF2", "space_group": "C2/m", "property": "Seebeck coefficient against doping and temperature", "of": {"carriers": "electrons"}, "method": {"name": "Boltzmann equation at a constant relaxation time, on HSE06's bands with spin–orbit coupling, as our own script fitted them to its levels and r²SCAN's", "program": "The DFT code and BoltzTraP2 26.3.1", "known_error": "In our only tests with gaps over 1 eV in r²SCAN, on three oxides and TiCoSb, whose gaps reach 2.2 eV, it fell short of all 14 measured coefficients, typically by a third."}, "notes": ["BoltzTraP2 interpolated the bands from 432 k-points that symmetry leaves distinct, and misses further points near the edges by about 1 meV.", "Each mass is that of one parabolic band with as many electrons and the same conductivity or Seebeck coefficient.", "The values without an axis are for grains of all orientations side by side. In so low a symmetry the axes are the conductivity's principal ones, which are found anew at each doping and temperature.", "While one sign of carrier conducts, the coefficient depends on how the relaxation time changes with energy, and not on its length. The second set of values has scattering in proportion to the density of states, which in doped crystals missed measurements by more, nearly always falling short, and sometimes had the wrong sign.", "Doping only moves the Fermi level in the static crystal's bands, which is crude at 10²¹ per cm³. Phonon drag and polarons are left out, and whether the crystal can be so doped or so heated isn't calculated.", "The remaining notes are on the crystal's structure and ground state.", "The gap in r²SCAN+rVV10 is typically 20 to 30% too narrow, by our tests."], "caution": "Some of these results are doubtful; see the notes after them.", "structure": {"cell": {"a": 8.697, "b": 7.783, "c": 4.743, "beta": 100.43}, "sites": [["Ge", "4g", 0, 0.1899, 0], ["Ge", "4i", 0.2772, 0, 0.5178], ["O", "4i", 0.1092, 0, 0.2015], ["F", "8j", 0.1729, 0.1713, 0.7011]], "relaxed_in": "r²SCAN+rVV10", "starting_structure": "a calculated one from the Alexandria database"}, "values": {"net_doping_per_cm3": [1e+18, 1e+19, 1e+20, 1e+21], "seebeck_coefficient_microvolt_per_K": {"300 K": [-620, -422, -231, -85], "600 K": [-718, -520, -324, -147], "900 K": [-769, -570, -373, -184]}, "seebeck_coefficient_with_scattering_by_density_of_states_microvolt_per_K": {"300 K": [-564, -366, -178, -42], "600 K": [-656, -458, -263, -96], "900 K": [-713, -515, -319, -139]}, "seebeck_coefficient_by_axis_microvolt_per_K": {"best conducting": {"300 K": [-628, -431, -239, -79], "600 K": [-714, -516, -319, -135], "900 K": [-757, -558, -361, -168]}, "second": {"300 K": [-602, -404, -212, -81], "600 K": [-706, -508, -313, -146], "900 K": [-764, -566, -370, -185]}, "third": {"300 K": [-641, -444, -252, -114], "600 K": [-760, -561, -366, -185], "900 K": [-810, -612, -414, -220]}}, "conductivity_over_relaxation_time_1e18_per_ohm_m_s": {"300 K": [0.021, 0.21, 2.1, 19], "600 K": [0.019, 0.19, 1.9, 18], "900 K": [0.017, 0.17, 1.7, 16]}, "conductivity_over_relaxation_time_by_axis_1e18_per_ohm_m_s": {"best conducting": {"300 K": [0.033, 0.33, 3.3, 31], "600 K": [0.031, 0.31, 3.0, 28], "900 K": [0.027, 0.27, 2.6, 24]}, "second": {"300 K": [0.024, 0.24, 2.3, 17], "600 K": [0.019, 0.19, 1.9, 16], "900 K": [0.016, 0.16, 1.6, 15]}, "third": {"300 K": [0.0073, 0.073, 0.75, 8.7], "600 K": [0.0086, 0.086, 0.87, 9.6], "900 K": [0.0095, 0.095, 0.95, 10]}}, "fermi_level_above_the_conduction_band_bottom_eV": {"300 K": [-0.12, -0.06, 0.0, 0.12], "600 K": [-0.3, -0.18, -0.06, 0.1], "900 K": [-0.51, -0.33, -0.15, 0.06]}, "conductivity_mass_in_electron_masses": {"300 K": [1.3, 1.3, 1.3, 1.5], "600 K": [1.5, 1.5, 1.5, 1.6], "900 K": [1.6, 1.6, 1.6, 1.7]}, "seebeck_mass_in_electron_masses": {"300 K": [2.7, 2.7, 2.7, 3.0], "600 K": [2.8, 2.9, 2.9, 3.0], "900 K": [2.8, 2.8, 2.8, 2.8]}, "highest_power_factor_over_relaxation_time_1e10_W_per_m_K2_s": {"300 K": 14, "600 K": 39, "900 K": 55}, "doping_at_that_power_factor_per_cm3": {"300 K": 4e+20, "600 K": 1e+21, "900 K": 1e+21}, "seebeck_coefficient_at_that_power_factor_microvolt_per_K": {"300 K": -128, "600 K": -147, "900 K": -184}, "gap_of_these_bands_eV": 4.19}, "ground_state": {"method": "r²SCAN+rVV10", "program": "dft", "energy_above_hull_meV_per_atom": 71, "magnetic_order": "none"}, "notes_on_the_results": {"notes": ["The bands are r²SCAN's, corrected by a fit to HSE06's own levels at 44 k-points. Near the edges the fit misses a point that is left out of it by about 5 meV, on average.", "The bands have a gap of 4.19 eV, against a gap of 3.54 eV in r²SCAN with spin–orbit coupling.", "Within 0.3 eV of their bottom, the conduction bands have minima at a point near k = (0, 0.72, 0.5) (2 valleys), at a point near k = (0, 0.33, 0) (2 valleys, 0.11 eV higher) and at the zone-boundary point k = (1, 0, −0.5) (one valley, 0.29 eV higher). Here k is in the reciprocal axes of the conventional cell. Valleys with a barrier of under 15 meV between them count as one.", "The highest power factor is sought among the dopings of 10¹⁷ to 10²¹ per cm³ that give the coefficient the carriers' own sign, and leave the Fermi level within 0.5 eV of the gap. At 600 and 900 K it is still rising at one of those limits."]}, "run_times": {"this_property": ["r²SCAN single point, 2 runs (10 atoms): 8 s (60 k-points) and 15 s (256 k-points) on 4 vCPUs (AMD EPYC).", "r²SCAN single point with band energies, 3 runs (10 atoms, 60 k-points): from 13 s (bands at 65 k-points) to 20 s (bands at 130 k-points) on 4 vCPUs (AMD EPYC), summing to 48 s.", "r²SCAN+SOC single point with band energies, 8 runs (10 atoms, 60 k-points): from 6 s (bands at 12 k-points) to 28 s (bands at 102 k-points) on 16 vCPUs, summing to 1.9 min.", "Gaussian-process model of a hybrid's correction to the bands, 3 runs: 1 to 2 s each on 4 vCPUs (Intel Xeon), summing to 5 s.", "HSE06+SOC single point with band energies, 2 runs (10 atoms, 30 k-points, light settings): 48 s (bands at 18 k-points) and 51 s (bands at 14 k-points) on 16 vCPUs (AMD EPYC).", "BoltzTraP2, band interpolation and Boltzmann transport (10 atoms, 7 bands, 432 irreducible k-points): 7 s on 4 vCPUs (Intel Xeon).", "BoltzTraP2, band interpolation and search for valleys (10 atoms, 7 bands, 432 irreducible k-points): 5 s on 4 vCPUs (Intel Xeon).", "Together these used 63 vCPU-minutes."]}}